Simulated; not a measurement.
{"formula": "Rb2Be(SO4)2·2H2O", "space_group": "P2_1/c", "property": "a calculation that gave no result", "of": {"calculation": "Bader's analysis"}, "method": {"name": "Bader's analysis, for the crystal as relaxed in r²SCAN", "program": "dft"}, "notes": ["The remaining notes are on the crystal's structure and ground state.", "The gap in r²SCAN is typically 20 to 30% too narrow, by our tests."], "structure": {"cell": {"a": 11.373, "b": 11.908, "c": 7.413, "beta": 96.95}, "sites": [["Rb", "4e", 0.0923, 0.2378, 0.4854], ["Rb", "4e", 0.3921, 0.1026, 0.8434], ["Be", "4e", 0.2298, 0.5805, 0.9247], ["H", "4e", 0.0867, 0.5182, 0.7083], ["H", "4e", 0.1826, 0.5875, 0.6139], ["H", "4e", 0.2914, 0.7367, 0.4049], ["H", "4e", 0.4039, 0.6796, 0.9653], ["S", "4e", 0.1274, 0.5551, 0.2603], ["S", "4e", 0.3662, 0.1064, 0.3462], ["O", "4e", 0.0099, 0.5904, 0.3059], ["O", "4e", 0.137, 0.0672, 0.7597], ["O", "4e", 0.1382, 0.6019, 0.0739], ["O", "4e", 0.1459, 0.5794, 0.727], ["O", "4e", 0.2223, 0.6045, 0.3916], ["O", "4e", 0.2764, 0.1811, 0.2502], ["O", "4e", 0.3037, 0.0316, 0.472], ["O", "4e", 0.32, 0.6855, 0.9117], ["O", "4e", 0.4225, 0.0361, 0.2203], ["O", "4e", 0.4525, 0.1728, 0.4672]], "relaxed_in": "r²SCAN", "starting_structure": "a calculated one from the Materials Project"}, "ground_state": {"method": "r²SCAN", "program": "dft", "energy_above_hull_meV_per_atom": 0, "magnetic_order": "none"}, "notes_on_the_results": {"notes": ["The DFT code has no result, since this run didn't finish."]}, "run_times": {"this_calculation": ["r²SCAN single point with Bader charges, stopped by an error, 3 runs (76 atoms, 40 k-points): 2.3 to 5.9 min each on 16 vCPUs (AMD EPYC), summing to 11 min."]}}